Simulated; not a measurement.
{"formula": "MnTaVO6", "space_group": "P-31c", "property": "band gap and magnetic moments under pressure", "method": {"name": "r²SCAN+U (U = 1.7 eV on Mn and 1 eV on V), from cells of slightly less and more volume with the shape and atoms relaxed, at 0 K", "program": "dft", "known_error": "In our tests of r²SCAN on nine mostly stiff crystals without moments, the gap's dE/d ln V was on average 1.0 eV from the measured one and its dE/dP 7 meV per GPa, though a soft crystal's error per GPa can be many times that, and those tests say nothing of a magnet's slopes."}, "notes": ["The slopes leave out spin–orbit coupling, which can change them.", "The remaining notes are on the crystal's structure and ground state.", "In our tests on oxides of divalent Mn or Ni, the gap in r²SCAN with a U was mostly too narrow, by up to 1.8 eV.", "r²SCAN+U can choose the wrong magnetic order, or give one to a crystal that really has none."], "caution": "The crystal's structure or ground state is in some doubt; see the notes after the results.", "structure": {"cell": {"a": 5.039, "c": 9.114}, "sites": [["Mn", "2b", 0, 0, 0], ["Ta", "2c", "1/3", "2/3", 0.25], ["V", "2d", "2/3", "1/3", 0.25], ["O", "12i", 0.0147, 0.3644, 0.6356]], "relaxed_in": "r²SCAN+U (U = 1.7 eV on Mn and 1 eV on V)", "starting_structure": "a calculated one from the Alexandria database"}, "values": {"gap_slope_with_pressure_meV_per_GPa": -40.8, "gap_slope_with_log_volume_eV": 4.92, "least_direct_gap_slope_with_log_volume_eV": 4.98, "log_moment_slope_with_log_volume": 0.18, "hydrostatic_bulk_modulus_GPa": 121}, "ground_state": {"method": "r²SCAN+U", "program": "dft", "energy_above_hull_meV_per_atom": 89, "band_gap_eV": 1.29, "band_gap_with_spin_orbit_eV": 1.28, "magnetic_order": "antiferromagnetic"}, "notes_on_the_results": {"notes": ["With 2% less and more volume (steps of 0.02 in ln V), and the shape and atoms relaxed, in the same magnetic order, the pressure changes by +2.53 and −2.29 GPa, which is a bulk modulus of 121 GPa. Each 1% of volume changes a by 0.18% and c by 0.65%.", "The r²SCAN+U gap changes by −97 meV when squeezed and by +100 meV when stretched, so dE/d ln V is 4.92 eV and dE/dP is −40.8 meV per GPa.", "The least direct gap changes by −98 meV when squeezed and by +102 meV when stretched, so its dE/d ln V is 4.98 eV and its dE/dP is −41.3 meV per GPa.", "The integral of the spin density's size, which is 0.54 μB per atom, changes by −0.37% when squeezed and by +0.33% when stretched, so d ln m/d ln V is 0.18.", "The remaining notes are on the crystal's structure and ground state.", "In rougher runs, whose k-points may differ, another magnetic order lies only 1.7 meV per Mn above the one that is given, and has a gap in r²SCAN+U that is about 0.3 eV narrower."]}, "run_times": {"this_property": ["r²SCAN+U relaxation in a fixed cell, 5 runs (18 atoms, 256 k-points, spin-polarised): from 19 s (2 steps) to 46 s (3 steps) on 16 vCPUs, summing to 2.2 min.", "r²SCAN+U single point with band energies, 3 runs (18 atoms, 256 k-points, bands at 31 k-points, spin-polarised): 11 to 16 s each on 16 vCPUs (AMD EPYC), summing to 41 s.", "Together these used 46 vCPU-minutes."]}}